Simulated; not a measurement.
{"formula": "CuMgRhO4", "space_group": "Imma", "property": "lattice thermal conductivity", "of": {"temperature_K": 300}, "method": {"name": "the phonons' Boltzmann equation with three-phonon, four-phonon and isotope scattering but none by electrons or spins, and wave-like tunnelling between branches, on forces from r²SCAN", "program": "The DFT code, phono3py 4.13 and FourPhonon 1.3, with our own scripts for the force constants", "known_error": "In our test on six metals, against the lattice's part in published calculations that have the electrons' scattering, three came within 15% and three were about 2 to 4 times too high, and four carbides and nitrides that we checked for their high values were 4 to 9 times too high."}, "notes": ["The conductivity is a mean over directions, for the perfect lattice as it is at 0 K, whether or not that survives to this temperature.", "The force constants were fitted to the forces in 100 randomly displaced supercells, without the long-range forces of Born charges, which need a gap.", "The forces are those of the ferromagnetic state that was calculated, at 0 K. Heat that the spins carry is left out, and so is their scattering of phonons. That scattering would lower the lattice's part, above all where the spins are disordered.", "In r²SCAN the crystal has no gap, or one of under 0.1 eV. Heat that electrons carry, which is most of a good metal's, is left out, and so is their scattering of phonons. In our test, InAs, InSb and black phosphorus, whose calculated gaps are under 0.1 eV, came within 13% of their measured conductivities. Cu, TiC and θ-TaN came within 15% of the lattice's part in published calculations that have that scattering, but W was 4 times as high. Al was about 2 to 3.5 times as high as published even without it. TiN, HfN, TaC and NbC, which were checked for their high values, were 4 to 9 times as high as published lattice parts.", "The strongest bonds set the cubic forces' share, which says little of a loosely held atom.", "The carriers' medians are weighted by the heat that each mode carries, and that of the free path needn't be the product of the other two. These medians follow whichever modes still carry the heat, so more scattering can raise them.", "Branches are counted from the lowest at each wavevector.", "The phonons' mesh has 630 wavevectors, and a listed mode's share of the heat is that of all its equivalent wavevectors together. The modes nearest Γ also stand for the longer waves that the mesh misses, so their shares, and those of the lowest frequencies, depend on the mesh.", "Tunnelling between branches is in the conductivity, and is left out of the shares of the heat and of the medians.", "The crystal is taken as perfectly ordered, and any mixing of its elements on one kind of site, as in a solid solution, would usually lower the conductivity, and greatly if their masses differ widely.", "An element's sites are numbered in the order in which the structure lists them.", "The heat capacity and the diffusivity too are the vibrations' alone.", "The supercells' electrons are smeared by 0.2 eV, which weakens any anomaly that comes from the Fermi surface.", "Wavevectors q are in the reciprocal axes of the conventional cell.", "The remaining notes are on the crystal's structure and ground state.", "r²SCAN binds monovalent Cu in oxides too weakly against divalent Cu and the metal, by about 0.1 eV for each Cu atom in our test against measurement. So it makes Cu₂O unstable against CuO and Cu, though the real one is stable.", "Without a U, r²SCAN can turn an insulating oxide or halide with moments into a metal.", "r²SCAN can give a metal moments that are too large, or that the real one lacks, and can choose the wrong order."], "caution": "The crystal's structure or ground state is in some doubt; see the notes after the results.", "structure": {"cell": {"a": 5.895, "b": 6.03, "c": 8.42}, "sites": [["Cu", "4c", 0.25, 0.25, 0.25], ["Mg", "4e", 0, 0.25, 0.6293], ["Rh", "4a", 0, 0, 0], ["O", "8h", 0, 0.0232, 0.2401], ["O", "8i", 0.2291, 0.25, 1.0103]], "relaxed_in": "r²SCAN", "starting_structure": "a calculated one from the Alexandria database"}, "values": {"conductivity_W_per_m_K": 21, "conductivity_by_axis_W_per_m_K": {"a": 20, "b": 25, "c": 19}, "isotopically_pure_conductivity_W_per_m_K": 21, "conductivity_in_100_nm_grains_W_per_m_K": 9.5, "conductivity_by_axis_within_one_100_nm_grain_W_per_m_K": {"a": 8.4, "b": 12, "c": 8.3}, "frequency_below_which_heat_is_carried_in_100_nm_grains_cm-1": {"50%": 96, "90%": 240}, "percent_of_heat_by_the_lowest_three_branches_in_100_nm_grains": 74, "lattice_thermal_diffusivity_mm2_per_s": 7.2, "isochoric_heat_capacity_MJ_per_m3_K": 2.93, "heat_carriers": {"median_free_path_nm": 130, "median_speed_km_per_s": 3.6, "median_lifetime_ps": 33, "percent_of_heat_capacity_that_carries_half_the_heat": 0.6}, "frequency_below_which_heat_is_carried_cm-1": {"50%": 65, "90%": 173}, "percent_of_heat_by_frequency_cm-1": {"0 to 25": 6, "25 to 50": 28, "50 to 75": 24, "75 to 100": 17, "100 to 125": 10, "125 to 150": 3, "150 to 175": 2, "175 to 200": 3, "200 to 225": 1, "225 to 250": 1, "over 250": 4}, "percent_of_heat_by_branch": {"1": 23, "2": 44, "3": 20, "4": 1, "5": 2, "6": 3, "7 to 42": 7}, "modes_that_carry_the_most_heat": [{"branch": 2, "at": "q = (1/9, 0, 0)", "equivalent_wavevectors": 2, "frequency_cm-1": 23, "speed_km_per_s": 3.7, "lifetime_ps": 490, "percent_of_heat": 4.1}, {"branch": 2, "at": "q = (0, 1/7, 0)", "equivalent_wavevectors": 2, "frequency_cm-1": 30, "speed_km_per_s": 3.7, "lifetime_ps": 260, "percent_of_heat": 3.2}, {"branch": 2, "at": "q = (1/9, 1/7, 1/5)", "equivalent_wavevectors": 8, "frequency_cm-1": 48, "speed_km_per_s": 3.8, "lifetime_ps": 87, "percent_of_heat": 3.0}, {"branch": 2, "at": "q = (1/9, 1/7, 0)", "equivalent_wavevectors": 4, "frequency_cm-1": 38, "speed_km_per_s": 3.7, "lifetime_ps": 150, "percent_of_heat": 2.8}, {"branch": 3, "at": "q = (1/9, 0, 0)", "equivalent_wavevectors": 2, "frequency_cm-1": 42, "speed_km_per_s": 6.6, "lifetime_ps": 100, "percent_of_heat": 2.8}, {"branch": 2, "at": "q = (0, 0, 1/5)", "equivalent_wavevectors": 2, "frequency_cm-1": 30, "speed_km_per_s": 3.7, "lifetime_ps": 230, "percent_of_heat": 2.7}, {"branch": 1, "at": "q = (0, 0, 1/5)", "equivalent_wavevectors": 2, "frequency_cm-1": 29, "speed_km_per_s": 3.6, "lifetime_ps": 230, "percent_of_heat": 2.6}, {"branch": 3, "at": "q = (0, 1/7, 0)", "equivalent_wavevectors": 2, "frequency_cm-1": 57, "speed_km_per_s": 7.1, "lifetime_ps": 56, "percent_of_heat": 2.4}], "heat_capacity_weighted_anharmonic_linewidth_percent_of_frequency": 1.2, "cubic_forces_at_classical_thermal_displacements_percent_of_harmonic": 16, "four_phonon_percent_of_heat_carrying_phonons_scattering": 4, "tunnelling_percent_of_conductivity": 2}, "ground_state": {"method": "r²SCAN", "program": "dft", "energy_above_hull_meV_per_atom": 64, "magnetic_order": "ferromagnetic", "kind_of_order_is_decided_in_this_method": false}, "notes_on_the_results": {"notes": ["The conductivity would be 4% higher without four-phonon scattering, and 1% lower in the relaxation-time approximation.", "Our own correction for the longest sound waves, which phono3py's mesh samples poorly, gives 15% of the conductivity.", "The grains' walls are taken to scatter every phonon. The conductivity in grains includes 0.38 W/(m K) of tunnelling, which was calculated again with the walls' scattering added to the modes' widths. The values by axis within one grain include tunnelling.", "By the fitted force constants, the lowest optical mode at Γ is 168 cm⁻¹, with 64% of its kinetic energy on Rh, 19% on Cu and 17% on O (14% on O1); and the lowest mode of the waves that double the cell, at q = (1/2, 0, 1/2), is 82 cm⁻¹, with 53% of its kinetic energy on Rh, 25% on O (13% on O1 and 12% on O2) and 16% on Cu. A mode can be low because its atoms are heavy, so these shares needn't show which atom is held most loosely.", "A separate calculation of its harmonic spectrum, by frozen waves, found no imaginary mode at its own wavevectors.", "The remaining notes are on the crystal's structure and ground state.", "The crystal's relaxation moved far from the starting structure.", "The magnetic order is undecided, since the lowest states are too close to rank with confidence."]}, "run_times": {"this_property": ["Drawing of randomly displaced supercells: 3 s on 4 vCPUs (Intel Xeon).", "r²SCAN single point, 104 runs (spin-polarised): from 26 s (42 atoms, 36 k-points) to 4.1 min (70 atoms, 3×3×3 k-mesh) on 16 vCPUs, summing to 1.9 h.", "phono3py and FourPhonon, phonon Boltzmann transport with three-phonon scattering and randomly sampled four-phonon processes, after a fit of force constants to given forces (14 atoms, 630 three-phonon q-points): 3.3 min on 16 vCPUs (Intel Xeon).", "Together these used 32 vCPU-hours."]}}